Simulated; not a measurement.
{"formula": "CaSe2", "space_group": "I4/mcm", "property": "phonon spectrum", "method": {"name": "harmonic phonons by finite displacements in r²SCAN", "program": "The DFT code for the forces and phonopy 4.13 for the interpolation, with our own scripts for the force constants and sums", "known_error": "In our tests of r²SCAN on insulators without moments, the highest optical frequency at Γ, without any longitudinal shift, was typically 1.3% from the measured one (91 crystals) and the entropy at 298 K 1.2% (62), with nine in ten within about 6 and 4%, but one soft polar mode was 30% too low."}, "notes": ["The force constants are from frozen waves at 4 distinct wavevectors, on a superlattice that is at least 11 Å across.", "The LO–TO splitting is from Born charges and ε∞ found by perturbation theory with r²SCAN.", "The sums over the modes are given whether or not the crystal survives to each temperature, and leave out anharmonicity and thermal expansion.", "An instability between the calculated wavevectors could be missed, as could a weak one to a uniform strain.", "The Debye temperature is that of a Debye spectrum with the same mean frequency, and can lie far from the usual one, which rests on the sound waves.", "The dispersion's lines are in the reciprocal axes of the conventional cell, and run from Γ up to the wave that doubles the primitive cell. A point with * is interpolated, which is least sure for the lowest branches, and can make a real mode imaginary. At ζ = 0 the longitudinal modes have their shift for that direction.", "Wavevectors q are in the reciprocal axes of the conventional cell."], "values": {"has_imaginary_modes": false, "highest_frequency_cm-1": 272, "optical_frequencies_at_gamma_cm-1": [65, 91, 91, 97, 119, 119, 160, 161, 172, 172, 176, 176, 202, 254, 269], "frequencies_at_zone_boundary_cm-1": {"q = (1/2, 1/2, 0)": [50, 65, 76, 76, 84, 96, 123, 128, 129, 135, 137, 163, 164, 174, 210, 217, 259, 260], "q = (1/2, 0, 1/2)": [75, 75, 88, 88, 100, 100, 110, 110, 129, 129, 165, 165, 172, 172, 192, 192, 262, 262], "q = (0, 0, 1)": [79, 79, 89, 106, 118, 120, 120, 124, 124, 137, 137, 142, 155, 174, 174, 239, 268, 272]}, "dispersion_cm-1": {"(ζ, 0, 0)": {"ζ = 0": [0, 0, 0, 65, 91, 91, 97, 119, 119, 160, 161, 172, 176, 176, 202, 218, 254, 269], "ζ = 1/4*": [33, 46, 60, 75, 87, 95, 106, 110, 115, 150, 157, 171, 174, 176, 206, 213, 256, 267], "ζ = 1/2*": [64, 83, 86, 94, 96, 102, 111, 113, 117, 126, 149, 158, 166, 183, 197, 220, 261, 262], "ζ = 3/4*": [80, 83, 84, 105, 109, 113, 114, 124, 127, 138, 140, 143, 153, 179, 182, 237, 263, 266], "ζ = 1": [79, 79, 89, 106, 118, 120, 120, 124, 124, 137, 137, 142, 155, 174, 174, 239, 268, 272]}, "(ζ, ζ, 0)": {"ζ = 0": [0, 0, 0, 65, 91, 91, 97, 119, 119, 160, 161, 172, 176, 176, 202, 218, 254, 269], "ζ = 1/8*": [20, 24, 51, 69, 87, 95, 102, 112, 119, 153, 159, 173, 173, 176, 204, 218, 255, 268], "ζ = 1/4*": [39, 47, 76, 82, 91, 98, 104, 107, 119, 140, 156, 163, 173, 174, 208, 217, 257, 265], "ζ = 3/8*": [48, 67, 75, 77, 80, 104, 117, 121, 125, 131, 149, 158, 170, 173, 210, 217, 259, 261], "ζ = 1/2": [50, 65, 76, 76, 84, 96, 123, 128, 129, 135, 137, 163, 164, 174, 210, 217, 259, 260]}, "(0, 0, ζ)": {"ζ = 0": [0, 0, 0, 65, 91, 91, 97, 119, 119, 160, 172, 172, 176, 176, 202, 233, 254, 269], "ζ = 1/4*": [22, 22, 48, 69, 96, 96, 96, 120, 120, 160, 167, 167, 175, 175, 194, 235, 254, 269], "ζ = 1/2*": [46, 46, 79, 87, 94, 107, 107, 121, 121, 156, 156, 159, 172, 172, 176, 239, 258, 269], "ζ = 3/4*": [69, 69, 90, 94, 111, 118, 118, 122, 122, 144, 144, 155, 156, 172, 172, 240, 267, 269], "ζ = 1": [79, 79, 89, 106, 118, 120, 120, 124, 124, 137, 137, 142, 155, 174, 174, 239, 268, 272]}}, "density_of_states": {"bin_width_cm-1": 20, "percent_of_modes": [0, 1, 3, 10, 15, 16, 11, 8, 15, 5, 5, 2, 4, 7]}, "mean_frequency_cm-1": 143, "mean_frequency_by_element_cm-1": {"Ca": 162, "Se": 133}, "debye_temperature_of_the_mean_frequency_K": 274, "widest_gap_cm-1": 14, "branch_groups": [{"branches": 16, "range_cm-1": [0, 240], "kinetic_energy_percent": {"Se": 63, "Ca": 37}}, {"branches": 2, "range_cm-1": [254, 272], "kinetic_energy_percent": {"Se": 97}}], "zero_point_energy_meV_per_atom": 26.6, "vibrational_free_energy_meV_per_atom": {"50 K": 26, "100 K": 21, "200 K": -1, "298 K": -34, "600 K": -180, "1000 K": -432}, "vibrational_entropy_J_per_K_mol_atoms": {"50 K": 4.3, "100 K": 13.6, "200 K": 27.8, "298 K": 37.1, "600 K": 54.1, "1000 K": 66.8}, "isochoric_heat_capacity_J_per_K_mol_atoms": {"50 K": 9.0, "100 K": 17.6, "200 K": 22.6, "298 K": 23.8, "600 K": 24.7, "1000 K": 24.8}, "isochoric_specific_heat_at_298_K_J_per_g_K": 0.361, "mean_on_site_force_constant_N_per_m": {"Ca": 66, "Se": 102}, "rms_displacement_along_one_axis_at_298_K_Å": {"Ca": 0.105, "Se": 0.101}, "rms_displacement_along_one_axis_at_0_K_Å": {"Ca": 0.054, "Se": 0.045}, "rms_displacement_by_axis_at_298_K_Å": {"Ca": {"c": 0.098, "perpendicular to c": 0.109}, "Se": {"c": 0.105, "perpendicular to c": 0.099}}}, "structure": {"cell": {"a": 6.264, "c": 7.517}, "sites": [["Ca", "4a", 0, 0, 0.25], ["Se", "8h", 0.1355, 0.6355, 0]], "relaxed_in": "r²SCAN", "starting_structure": "a calculated one from the Alexandria database"}, "ground_state": {"method": "r²SCAN", "program": "dft", "energy_above_hull_meV_per_atom": 59, "magnetic_order": "none"}, "notes_on_the_results": {"notes": ["The optical frequencies at Γ are without the shift of the longitudinal modes, which takes none above the highest.", "The zone's boundary is listed only where a wave doubles the cell. The softest mode there has 100% of its kinetic energy on Se, and moves the atoms mostly perpendicular to c. Se moves furthest.", "The remaining notes are on the crystal's structure and ground state.", "At its size, the gap in r²SCAN is typically 20 to 40% too narrow, by our tests, and can be under half the real one."]}, "run_times": {"this_property": ["r²SCAN single point (6 atoms, 8×8×8 k-mesh): 10 s on 4 vCPUs (Intel Xeon).", "r²SCAN single point, 14 runs: from 10 s (6 atoms, 8×8×8 k-mesh) to 53 s (12 atoms, 256 k-points) on 16 vCPUs, summing to 7.3 min.", "r²SCAN DFPT permittivity and Born charges with their ground state (6 atoms, 5×5×5 k-mesh, further k-points of its own for the field's response): 21 s on 4 vCPUs (Intel Xeon).", "phonopy, phonon spectrum and thermal properties from given force constants (6 atoms): 2 s on 4 vCPUs (AMD EPYC).", "phonopy, phonon density of states from given force constants (6 atoms): 1 s on 4 vCPUs (AMD EPYC).", "phonopy, phonon dispersion from given force constants (6 atoms): 1 s on 4 vCPUs (AMD EPYC).", "Together these used 2.0 vCPU-hours."]}}